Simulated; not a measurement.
{"formula": "La2Mo2N5", "space_group": "P4/mmm", "property": "optical response and colour of a metal", "method": {"name": "r²SCAN", "program": "dft", "known_error": "In our tests on 21 metals, its reflectance near 633 nm missed the measured one by 4 percentage points in the median, but by 19 to 28 in copper, TiN and AuAl₂, and in an earlier test by 38 in VN."}, "notes": ["The spectrum is that of independent particles, without local fields or spin–orbit coupling. The free electrons' damping isn't calculated, but taken as 0.1 eV. The transitions between bands are smeared by 0.1 eV, and their lifetimes, which would smooth peaks and dips, are left out.", "A reflectance is a flat surface's at normal incidence, and the colour is that of its mirror reflection in daylight. They and ε are means over polarisations. The film is free-standing and has that mean ε, and the sunlight is AM1.5G. The sphere is far smaller than the wavelength, and a value for a range is a mean over photon energy. The dip is the lowest clear local minimum from 390 to 750 nm, and its place is only rough.", "r²SCAN misplaces the f levels of La, so the transitions from or to them are unreliable.", "The lowest plasmon is taken as the first energy at which ε₁ rises through zero with an ε₂ under 2, or under 5 if that zero is sharp. The strongest peak of energy loss can lie far higher. Over 8 eV ε₁ often grazes zero, so the plasmon can be many eV wide, and another zero could have counted. Its energy hasn't been tested against measurement."], "structure": {"cell": {"a": 4.016, "c": 7.573}, "sites": [["La", "1a", 0, 0, 0], ["La", "1b", 0, 0, 0.5], ["Mo", "2h", 0.5, 0.5, 0.2507], ["N", "1c", 0.5, 0.5, 0], ["N", "4i", 0, 0.5, 0.2721]], "relaxed_in": "r²SCAN", "starting_structure": "a calculated one from the Alexandria database"}, "values": {"unscreened_plasma_energy_of_free_electrons_eV": 4.07, "least_unscreened_plasma_energy_over_polarisations_eV": 2.89, "polarisation_of_plasmon_and_onset": "across c", "lowest_plasmon_eV": 13.36, "interband_onset_eV": null, "reflectance_percent": {"450 nm": 40, "550 nm": 40, "633 nm": 38, "650 nm": 37}, "permittivity_at_633_nm": {"ε1": 9.3, "ε2": 11}, "dip_in_reflectance": {"wavelength_nm": 700, "reflectance_percent": 35}, "interband_ε2": {"0.5 eV": 7.8, "0.75 eV": 18, "1 eV": 16, "1.25 eV": 12, "1.5 eV": 10, "2 eV": 12, "3 eV": 9.6, "5 eV": 6.5}, "colour_CIELAB": {"L*": 70, "a*": -2, "b*": 1, "C*": 2}, "sunlight_absorbed_by_an_opaque_piece_percent": 55, "daylight_through_a_10_nm_film_percent": 32, "width_of_hyperbolic_range_eV": 0.0, "absorption_of_a_small_sphere_in_water_um2_per_um3": {"400 to 700 nm": 15, "700 to 1350 nm": 8.9}, "mean_interband_ε2_from_800_to_2500_nm": 14}, "ground_state": {"method": "r²SCAN", "program": "dft", "energy_above_hull_meV_per_atom": 33, "magnetic_order": "none"}, "notes_on_the_results": {"notes": ["The free electrons' plasma energy is 4.07 eV (4.5 across c and 2.9 along c). The plasmon is given for light polarised across c, where the crystal conducts best. That polarisation's ε₁ first rises through zero at 1.63 eV, but with an ε₂ of 8.4 that is too damped to count as a plasmon. The lowest zero that is sharp, or has little loss, is the plasmon at 13.36 eV.", "Up to 8 eV, the mean ε₂ of the transitions between bands has local peaks of 19 at 0.8 eV, 14 at 2.2 eV and 12 at 4.2 eV. For light polarised across c, the ε₂ of the transitions between bands is already over 1 at 0.3 eV, the lowest energy that is looked at, so no onset is given. A clear window, in which it stays under 1 just above the plasmon, is looked for only where the plasmon lies under 5 eV.", "At 633 nm, by axis, ε is 4.9 + 9.0i across c and 18 + 16i along c. Depending on the polarisation, it reflects 34% across c and 47% along c, a contrast of 12 points by the unrounded values.", "Between 0.5 and 5 eV, a small sphere of it in water absorbs with its most prominent peak at 1.63 eV, where its cross-section for each volume is 13 μm² per μm³ and ε is −0.03 + 8.5i for the polarisation that absorbs most. By 5 eV that cross-section has risen further, to 54. The sphere's plasmon needs ε₁ near −3.5 and a small ε₂.", "From 0.59 eV to 1.63 eV, ε₁ is negative for one polarisation and positive for another, and that is the widest of several such stretches. But to count as hyperbolic it has to be larger in size than ε₂ in both, and no such range is 0.05 eV wide. Within that stretch it comes nearest at 0.72 eV, where ε is −14 + 25i across c and 7.2 + 13i along c."]}, "run_times": {"this_property": ["r²SCAN single point with independent-particle optics (9 atoms, 486 k-points, 113 bands, k·p interpolation between the k-points): 65 s on 4 vCPUs (AMD EPYC)."]}}